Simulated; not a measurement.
{"formula": "NbV2Ga2", "space_group": "P4/mbm", "property": "Bader charges", "method": {"name": "r²SCAN, with Bader's analysis of the density", "program": "our DFT code", "known_error": "In our tests on over 100 crystals, our DFT code's and VASP's mean charges of an element differed by 0.01 e in the median, and by about 0.3 e at most, in perchlorates, where our DFT code's match a calculation with all the electrons."}, "notes": ["A Bader charge is not an oxidation state: in a salt it's usually smaller, and in an alloy it also counts how the atoms share the space.", "Our own script averages the atoms' charges, and gives any maximum of the density on a bond between two like atoms of a non-metal or metalloid to those atoms.", "Electrons between the atoms, as in an electride, count as an atom's unless the density has a maximum there."], "caution": "The crystal's structure or ground state is in some doubt; see the notes after the results.", "structure": {"cell": {"a": 6.827, "c": 3.228}, "sites": [["Nb", "2a", 0, 0, 0], ["V", "4h", 0.1749, 0.6749, 0.5], ["Ga", "4g", 0.3736, 0.8736, 0]], "relaxed_in": "r²SCAN", "starting_structure": "a calculated one from the Alexandria database"}, "values": {"mean_charges_e": {"Nb": 0.48, "V": 0.74, "Ga": -0.98}, "mean_basin_volumes_Å3": {"Nb": 17.5, "V": 12.0, "Ga": 16.9}}, "ground_state": {"method": "r²SCAN", "program": "our DFT code", "energy_above_hull_meV_per_atom": 98, "magnetic_order": "antiferromagnetic"}, "notes_on_the_results": {"notes": ["The remaining notes are on the crystal's structure and ground state.", "Only some starts reach its moments, and DFT often gives such a metal moments that the real one lacks, so this one's may not be real.", "In its magnetic order, a distortion strains the crystal by up to 0.7% and shifts atoms by up to 0.06 Å, which is averaged out in the structure that is given."]}, "run_times": {"this_property": ["Our DFT code, r²SCAN single point with Bader charges (10 atoms, 550 k-points, spin-polarised): 2.9 min on 16 vCPUs (Intel Xeon)."]}}